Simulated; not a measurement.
{"formula": "C24H14N2", "space_group": "P2_1", "property": "spin–orbit splittings at the band edges", "method": {"name": "r²SCAN with spin–orbit coupling", "program": "dft", "known_error": "In our tests on 11 semiconductors with no atom heavier than tellurium, r²SCAN's split-off energies were typically 5% under the measured ones (in Carrier and Wei, arXiv:cond-mat/0403409), while its gaps are usually too narrow, and its spin splittings have had only one test against measurement (Sakano et al., arXiv:1205.3005)."}, "notes": ["The bands, and so the gap, were made self-consistent with spin–orbit coupling, with no atom moved.", "Coordinates of k are in the reciprocal axes of the conventional cell.", "The remaining notes are on the crystal's structure and ground state.", "In a crystal of molecules, the gap in r²SCAN+rVV10 was typically 35 to 45% narrower than by G₀W₀ in our tests."], "structure": {"cell": {"a": 9.665, "b": 5.789, "c": 14.508, "beta": 92.24}, "sites": [["C", "2a", 0.0001, 0, 0.0678], ["C", "2a", 0.0642, 0.891, 0.1262], ["C", "2a", 0.079, 0.5683, 0.5766], ["C", "2a", 0.0762, 0.5528, 0.226], ["C", "2a", 0.1006, 0.3538, 0.6177], ["C", "2a", 0.1355, 0.7536, 0.1932], ["C", "2a", 0.1441, 0.4163, 0.2927], ["C", "2a", 0.1828, 0.735, 0.5825], ["C", "2a", 0.2268, 0.3033, 0.6622], ["C", "2a", 0.2668, 0.9041, 0.9015], ["C", "2a", 0.2735, 0.4767, 0.3303], ["C", "2a", 0.2718, 0.8143, 0.2265], ["C", "2a", 0.3073, 0.6881, 0.6296], ["C", "2a", 0.3241, 0.7278, 0.8505], ["C", "2a", 0.331, 0.47, 0.6682], ["C", "2a", 0.3371, 0.3429, 0.4015], ["C", "2a", 0.3405, 0.676, 0.295], ["C", "2a", 0.3486, 0.0831, 0.9371], ["C", "2a", 0.3882, 0.2284, 0.4636], ["C", "2a", 0.4516, 0.4046, 0.1264], ["C", "2a", 0.4662, 0.7276, 0.8349], ["C", "2a", 0.4654, 0.0412, 0.2159], ["C", "2a", 0.4682, 0.4102, 0.7104], ["C", "2a", 0.4904, 0.082, 0.9234], ["H", "2a", 0.019, 0.1074, 0.4589], ["H", "2a", 0.0262, 0.0031, 0.7997], ["H", "2a", 0.0189, 0.2254, 0.6148], ["H", "2a", 0.0525, 0.5988, 0.9847], ["H", "2a", 0.0942, 0.2613, 0.3166], ["H", "2a", 0.1673, 0.9025, 0.5504], ["H", "2a", 0.1575, 0.9008, 0.9153], ["H", "2a", 0.2453, 0.1353, 0.6935], ["H", "2a", 0.2584, 0.5884, 0.825], ["H", "2a", 0.3025, 0.2194, 0.9768], ["H", "2a", 0.341, 0.3985, 0.1359], ["H", "2a", 0.3876, 0.8186, 0.6348], ["H", "2a", 0.4383, 0.1375, 0.5198], ["H", "2a", 0.4445, 0.7186, 0.0478], ["N", "2a", 0.3367, 0.994, 0.1883], ["N", "2a", 0.4701, 0.7307, 0.3259]], "relaxed_in": "r²SCAN+rVV10", "starting_structure": "a measured one from the Crystallography Open Database"}, "values": {"r²SCAN_gap_without_the_coupling_eV": 2.33, "r²SCAN_gap_with_the_coupling_eV": 2.33, "valence_top_at": "zone-boundary point k = (0.5, 0, −0.5)", "conduction_bottom_at": "near k = (0.5, 0.46, −0.5)", "valence_spin_splitting_meV": 0, "valence_spin_splitting_coefficient_α_eV_Å": "under 0.05", "conduction_spin_splitting_meV": 0}, "ground_state": {"method": "r²SCAN+rVV10", "program": "dft", "energy_above_hull_meV_per_atom": 302, "magnetic_order": "none"}, "notes_on_the_results": {"notes": ["Without the coupling, neither edge is a threefold level that lies clear of the other bands, so no split-off energy is given.", "Spins at the valence edge: the band's two branches lie within 1 meV of each other. Near the zone-boundary point k = (0.5, 0, −0.5) they have no splitting that is linear in k, or one with a coefficient under 0.05 eV Å.", "Spins at the conduction edge: the band's two branches lie within 1 meV of each other. The edge lies 0.045 Å⁻¹ from the zone-boundary point k = (0.5, 0.5, −0.5), where time reversal makes them meet, and 2.1 meV lower than the band there. That is more than the splitting, so the edge has been moved by something else, and no linear coefficient describes it.", "The remaining notes are on the crystal's structure and ground state.", "Its volume ends 5% smaller than in the measured structure from which it began. The calculation leaves out thermal and zero-point expansion."]}, "run_times": {"this_property": ["r²SCAN single point, 2 runs (80 atoms): 14 s (12 k-points) and 32 s (48 k-points) on 16 vCPUs (Intel Xeon).", "r²SCAN single point with band energies, 2 runs (80 atoms, 12 k-points): 56 s (bands at 47 k-points) and 88 s (bands at 54 k-points) on 16 vCPUs (Intel Xeon).", "r²SCAN+SOC single point with band energies (80 atoms, 12 k-points, with a search for the band edges over many further k-points): 2.2 min on 16 vCPUs (AMD EPYC).", "Together these used 87 vCPU-minutes."]}}